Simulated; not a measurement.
{"formula": "Cs3Re2NCl10", "space_group": "I4/mmm", "property": "orbital make-up of the electronic states", "method": {"name": "r²SCAN+rVV10, with Löwdin's projections of the states", "program": "our DFT code", "known_error": "In our tests on 61 crystals, our DFT code and VASP agreed within 0.05 eV on a centre and 1 point on a share nine times in ten, but another choice of orbitals often changes a share by 10 to 60% of itself, and typically moves a centre by 0.1 eV, or by 0.3 for an early metal's d and 0.7 for a metal's p."}, "notes": ["Our DFT code projects the states on free atoms' orbitals, made orthogonal by Löwdin's method, and our own script averages over energy, so counts and shares are approximate.", "A shell's centre is the mean energy of the middle 80% of its filled states, over all its element's atoms, and its marks are the means around their 10% and 90% points. Its count includes its share of the bonds, so a formally empty shell has one too.", "What a shell has below the lowest energy that is counted, as in the 2s bands of N, O and F, is left out, so its count can be short.", "Energies are from the valence-band top, and states are counted down to −12 eV, or −17 for Cs 5p. A shell may have gaps between its marks, so its centre is a mean and needn't be a level. Weight in a distant band can pull a mark far out, and the centre too.", "The shares of the highest filled and the lowest empty state are means over any states that are degenerate with them. Those within 0.3 eV can differ, since a flatter band nearby can outweigh that state.", "The rest of the states lies in shells that aren't named, such as most elements' outer s, or in no orbital, as between the atoms. Most metals' empty p shells aren't projected on, so their neighbours' counts and shares take in part of that weight.", "The empty d shell of Cs isn't projected on, so the other atoms' shares take in part of that weight.", "These states are calculated without spin–orbit coupling, which would split Cs 5p and Re 5d.", "The remaining notes are on the crystal's structure and ground state.", "Without a U, the gap in r²SCAN+rVV10 of a compound with moments on an open d shell can be several times too narrow.", "With spin–orbit coupling a gap in r²SCAN+rVV10 is usually too narrow, so it needn't be nearer the real one than the gap without.", "The magnetic orders were compared without spin–orbit coupling, which is strong on Re, and can change which is lowest.", "r²SCAN+rVV10 can choose the wrong magnetic order, or give one to a crystal that really has none."], "caution": "The crystal's structure or ground state is in some doubt; see the notes after the results.", "structure": {"cell": {"a": 7.367, "c": 17.412}, "sites": [["Cs", "2a", 0, 0, 0], ["Cs", "4d", 0, 0.5, 0.25], ["Re", "4e", 0, 0, 0.3969], ["N", "2b", 0, 0, 0.5], ["Cl", "4e", 0, 0, 0.2551], ["Cl", "16m", 0.2258, 0.2258, 0.3893]], "relaxed_in": "r²SCAN+rVV10", "starting_structure": "a calculated one, made by putting other elements into a structure from the Materials Project or the Crystallography Open Database and relaxing it with the learned potential PET-OMat"}, "values": {"filled_shells": {"Cs 5p": {"electrons_per_atom": 6.0, "centre_eV": -6.7, "lower_mark_eV": -7.0, "upper_mark_eV": -6.0}, "Re 5d": {"electrons_per_atom": 4.8, "centre_eV": -3.48, "lower_mark_eV": -5.6, "upper_mark_eV": -0.1}, "N 2p": {"electrons_per_atom": 3.6, "centre_eV": -4.51, "lower_mark_eV": -6.5, "upper_mark_eV": -1.7}, "Cl 3p": {"electrons_per_atom": 5.5, "centre_eV": -2.37, "lower_mark_eV": -4.5, "upper_mark_eV": -1.1}}, "shares_within_0.3_eV_of_the_valence_band_top_percent": {"Re 5d": 53, "Cl 3p": 44, "the rest": 2}, "shares_within_0.3_eV_of_the_conduction_band_bottom_percent": {"Re 5d": 74, "Cl 3p": 24, "the rest": 2}, "shares_of_the_highest_filled_state_percent": {"Re 5d": 52, "Cl 3p": 46, "the rest": 2}, "shares_of_the_lowest_empty_state_percent": {"Re 5d": 75, "Cl 3p": 22, "the rest": 3}}, "ground_state": {"method": "r²SCAN+rVV10", "program": "our DFT code", "energy_above_hull_meV_per_atom": 14, "magnetic_order": "antiferromagnetic"}, "notes_on_the_results": {"notes": ["The highest energy at which Cs 5p holds most of the states is −6.47 eV, and the next band begins 0.05 eV above that.", "The remaining notes are on the crystal's structure and ground state.", "The ground state's band edges weren't searched for again with spin–orbit coupling, so its gap with that may be too wide."]}, "run_times": {"this_property": ["Our DFT code, r²SCAN+rVV10 single point with density of states (32 atoms, 3×3×3 k-mesh, 294-point k-mesh for the density of states, spin-polarised): 83 s on 16 vCPUs (AMD EPYC)."]}}